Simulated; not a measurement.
{"formula": "Sr2B5O9(OH)·H2O", "space_group": "P1", "property": "spin–orbit splittings at the band edges", "method": {"name": "r²SCAN with spin–orbit coupling", "program": "dft", "known_error": "In our tests on 11 semiconductors with no atom heavier than tellurium, r²SCAN's split-off energies were typically 5% under the measured ones (in Carrier and Wei, arXiv:cond-mat/0403409), while its gaps are usually too narrow, and its spin splittings have had only one test against measurement (Sakano et al., arXiv:1205.3005)."}, "notes": ["The bands, and so the gap, were made self-consistent with spin–orbit coupling, with no atom moved.", "Coordinates of k are in the reciprocal axes of the conventional cell.", "The remaining notes are on the crystal's structure and ground state.", "The gap in r²SCAN is typically 20 to 30% too narrow, by our tests."], "values": {"r²SCAN_gap_without_the_coupling_eV": 5.75, "r²SCAN_gap_with_the_coupling_eV": 5.75, "valence_top_at": "near k = (0.42, 0, 0)", "conduction_bottom_at": "Γ", "valence_spin_splitting_meV": 0, "valence_spin_splitting_coefficient_α_eV_Å": "under 0.05", "conduction_spin_splitting_meV": 0, "conduction_spin_splitting_coefficient_α_eV_Å": "under 0.05"}, "structure": {"cell": {"a": 6.495, "b": 6.512, "c": 11.329, "alpha": 88.33, "beta": 86.12, "gamma": 61.37}, "sites": [["Sr", "1a", 0, 0, 0], ["Sr", "1a", 0.0033, 0.813, 0.4759], ["Sr", "1a", 0.4132, 0.9532, 0.6879], ["Sr", "1a", 0.4126, 0.4544, 0.1946], ["H", "1a", 0.925, 0.6468, 0.7259], ["H", "1a", 0.9633, 0.2597, 0.2273], ["H", "1a", 0.8685, 0.2076, 0.7617], ["H", "1a", 0.8976, 0.7481, 0.2353], ["H", "1a", 0.9232, 0.9395, 0.7349], ["H", "1a", 0.9198, 1.0316, 0.233], ["B", "1a", 0.3119, 0.3432, 0.9563], ["B", "1a", 0.353, 0.1617, 0.4163], ["B", "1a", 0.4028, 0.4138, 0.7477], ["B", "1a", 0.4158, 0.9181, 0.2393], ["B", "1a", 0.4949, 0.6029, 0.9089], ["B", "1a", 0.493, 0.4109, 0.5218], ["B", "1a", 0.5301, 0.9153, 0.0144], ["B", "1a", 0.5754, 0.7247, 0.4329], ["B", "1a", 0.8715, 0.5236, 0.9949], ["B", "1a", 0.9055, 0.3313, 0.4746], ["O", "1a", 0.0163, 0.7919, 0.2487], ["O", "1a", 0.0963, 0.3571, 0.0148], ["O", "1a", 0.1381, 0.1691, 0.4789], ["O", "1a", 0.3097, 0.3139, 0.8276], ["O", "1a", 0.3185, 0.5623, 0.9772], ["O", "1a", 0.3363, 0.1367, 0.2852], ["O", "1a", 0.3727, 0.372, 0.4266], ["O", "1a", 0.3987, 0.3584, 0.6333], ["O", "1a", 0.4004, 0.881, 0.1228], ["O", "1a", 0.4413, 0.8475, 0.9156], ["O", "1a", 0.441, 0.6571, 0.5192], ["O", "1a", 0.497, 0.5499, 0.7811], ["O", "1a", 0.5033, 0.7252, 0.3109], ["O", "1a", 0.5109, 0.1457, 0.0079], ["O", "1a", 0.5511, 0.9525, 0.4603], ["O", "1a", 0.7306, 0.4449, 0.9512], ["O", "1a", 0.7499, 0.2541, 0.5118], ["O", "1a", 0.7867, 0.7529, 0.0234], ["O", "1a", 0.8305, 0.5535, 0.4344], ["O", "1a", 0.8507, 0.2111, 0.2076], ["O", "1a", 0.8512, 0.7934, 0.6846], ["O", "1a", 0.9887, 0.0471, 0.7706]], "relaxed_in": "r²SCAN", "starting_structure": "a measured one from the Crystallography Open Database"}, "ground_state": {"method": "r²SCAN", "program": "dft", "energy_above_hull_meV_per_atom": 0, "magnetic_order": "none"}, "notes_on_the_results": {"notes": ["Without the coupling, neither edge is a threefold level that lies clear of the other bands, so no split-off energy is given.", "Spins at the valence edge: the band's two branches lie within 1 meV of each other. Near the zone-boundary point k = (0.5, 0, 0) they have no splitting that is linear in k, or one with a coefficient under 0.05 eV Å. The fit gives about 0.005, which is too small to be resolved here.", "Spins at the conduction edge: the band's two branches lie within 1 meV of each other. Near Γ they have no splitting that is linear in k, or one with a coefficient under 0.05 eV Å."]}, "run_times": {"this_property": ["r²SCAN+SOC single point with band energies (42 atoms, 24 k-points, with a search for the band edges over many further k-points): 2.4 min on 16 vCPUs (AMD EPYC)."]}}